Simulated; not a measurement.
{"formula": "La2Mg15Al2", "space_group": "R-3m", "property": "relaxed structure and formation energy", "method": {"name": "r²SCAN", "program": "dft", "known_error": "On alloys and other crystals with few anions or none in our tests, it missed measured formation enthalpies by 0.05 eV per atom and volumes by 1.5% on average. Its competing phases and elements may have used any of our builds. Put on one zero, their energies agreed within 0.13 meV per atom in nine of ten, but about one magnetic run in fifty ended in another state."}, "notes": ["A learned potential took the relaxation's first steps, and DFT finished it. No distortion of lower symmetry was looked for, except any that an order of spins or orbitals brings, so the crystal may be unstable against one.", "The hull is built from a list of measured and predicted phases of these elements, in the same method. Most of those were relaxed by a learned potential and then loosely by DFT, which in a few left the potential's cell as it was.", "The states at the Fermi level are averaged over about 0.1 eV.", "A label such as Mg1 counts that element's sites, in the structure's order.", "The formation energy is relative to double hcp La, hcp Mg and fcc Al.", "Our list of phases has no other structure of this formula, so none was compared."], "values": {"formation_energy_eV_per_atom": -0.089, "energy_above_hull_meV_per_atom": 43, "cohesive_energy_eV_per_atom": 2.23, "band_gap_eV": 0.0, "states_at_fermi_level_per_eV_per_atom": 0.28, "unenhanced_sommerfeld_coefficient_mJ_per_K2_per_mol_of_atoms": 0.65, "density_g_per_cm3": 2.56, "volume_Å3_per_atom": 23.81, "magnetic_order": "none", "dimensions_of_bonding": 3, "is_polar": false, "nearest_neighbours_Å": {"Al–Al": 2.78, "Mg–Mg": 2.93, "La–Al": 3.48}, "neighbours": {"La": "1 Al at 3.48 Å and 18 Mg at 3.60 to 4.08 Å", "Mg1": "8 Mg (4 at 2.95 and 4 at 2.97 Å), 2 Al at 3.15 Å and 2 La at 3.77 Å [icosahedron]", "Mg2": "8 Mg at 2.95 to 3.12 Å, 2 Al at 3.34 Å and 2 La at 3.60 Å", "Mg3": "8 Mg at 2.93 to 3.12 Å, 1 Al at 3.26 Å and 3 La (1 at 3.68, 1 at 3.81 and 1 at 4.08 Å)", "Al": "1 Al at 2.78 Å, 12 Mg (3 at 3.15, 3 at 3.26 and 6 at 3.34 Å) and 1 La at 3.48 Å"}, "lowest_mixture_of_other_formulas": [{"formula": "LaMg12", "space_group": "I4/mmm", "share_of_atoms": 0.684, "formation_energy_eV_per_atom": -0.069, "structure_is_from": "the Materials Project"}, {"formula": "LaAl2", "space_group": "Fd-3m", "share_of_atoms": 0.158, "formation_energy_eV_per_atom": -0.541, "structure_is_from": "the Materials Project"}, {"formula": "Mg", "share_of_atoms": 0.158}], "energy_above_that_mixture_meV_per_atom": 43}, "structure": {"cell": {"a": 10.201, "c": 15.06}, "sites": [["La", "6c", 0, 0, 0.3233], ["Mg", "9d", 0.5, 0, 0.5], ["Mg", "18f", 0.2974, 0, 0], ["Mg", "18h", 0.1646, 0.8354, 0.4872], ["Al", "6c", 0, 0, 0.0925]], "relaxed_in": "r²SCAN", "before_relaxation": {"source": "a calculated one from the Alexandria database", "space_group": "R-3m", "cell": {"a": 10.238, "c": 15.053}, "sites": [["La", "6c", 0, 0, 0.3216], ["Mg", "9d", 0.5, 0, 0.5], ["Mg", "18f", 0.2987, 0, 0], ["Mg", "18h", 0.1642, 0.8358, 0.4864], ["Al", "6c", 0, 0, 0.0931]]}}, "notes_on_the_results": {"notes": ["No moments survive from a start with parallel spins.", "It has no gap, as the valence and conduction bands overlap, by at least 0.52 eV."]}, "run_times": {"relaxation_and_ground_state": ["The learned potential PET-MAD, first guess at the structure, which DFT may not use (19 atoms): 13 s on 4 vCPUs (AMD EPYC).", "r²SCAN single point, 2 runs (19 atoms): 10 s (80 k-points, light settings) and 16 s (3×3×3 k-mesh, spin-polarised) on 4 vCPUs.", "r²SCAN single point, 2 runs (19 atoms): 6 s (80 k-points, spin-polarised, light settings) and 7 s (200 k-points) on 16 vCPUs (AMD EPYC).", "r²SCAN relaxation, 2 runs (19 atoms, 4 steps): 8 s (108 k-points) and 13 s (200 k-points) on 16 vCPUs (AMD EPYC).", "r²SCAN single point with band energies, 4 runs (19 atoms, 108 k-points): from 12 s (bands at 69 k-points) to 20 s (bands at 216 k-points) on 16 vCPUs, summing to 63 s.", "Together these used 28 vCPU-minutes."]}}